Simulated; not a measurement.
{"formula": "La2FeCoGe2C", "space_group": "Cm", "property": "relaxed structure and formation energy", "method": {"name": "r²SCAN", "program": "dft", "known_error": "On magnetic metals in our tests, it missed measured formation enthalpies by 0.08 eV per atom and volumes by 2% on average. Its competing phases and elements may have used one too. Put on one zero, their energies agreed within 0.13 meV per atom in nine of ten, but about one magnetic run in fifty ended in another state."}, "notes": ["A learned potential took the relaxation's first steps, and DFT finished it. No distortion of lower symmetry was looked for, except any that an order of spins or orbitals brings, so the crystal may be unstable against one.", "The hull is built from a list of measured and predicted phases of these elements, in the same method. Most of those were relaxed by a learned potential and then loosely by DFT, which in a few left the potential's cell as it was.", "In our tests the cohesive energies of 22 transition metals missed by 0.4 eV per atom on average, and a compound carries its elements' errors in proportion.", "The states at the Fermi level are averaged over about 0.1 eV.", "A label such as La1 counts that element's sites, in the structure's order.", "Our list of phases has no other structure of this formula, so none was compared.", "r²SCAN puts the magnetic metals Cr, Fe and Co too low in energy beside many of their compounds, so one that has been made can seem unstable, most of all where that element is among its competing phases. In our tests, the formation energies of CoSb, Co₂P, Zr₂Co, HfCo₂, FeGe, FeSi and Cr₃Si lay about 0.1 to 0.2 eV per atom above measured ones, but those of Pt's alloys with Cr or Fe (CrPt₃, FePt, FePt₃ and Fe₃Pt) lay about as far below.", "r²SCAN can give a metal moments that are too large, or that the real one lacks, and can choose the wrong order."], "caution": "Some of these results are doubtful; see the notes after them.", "values": {"formation_energy_eV_per_atom": -0.551, "energy_above_hull_meV_per_atom": 50, "cohesive_energy_eV_per_atom": 5.21, "band_gap_eV": 0.0, "states_at_fermi_level_per_eV_per_atom": 0.32, "unenhanced_sommerfeld_coefficient_mJ_per_K2_per_mol_of_atoms": 0.76, "density_g_per_cm3": 6.94, "volume_Å3_per_atom": 18.8, "magnetic_order": "antiferromagnetic", "kind_of_order_is_decided_in_this_method": true, "net_moment_μB_per_formula_unit": 0.0, "dimensions_of_bonding": 3, "is_polar": true, "nearest_neighbours_Å": {"Co–C": 1.79, "Fe–C": 1.79, "Co–Ge": 2.39, "Fe–Ge": 2.4, "La–C": 2.75}, "neighbours": {"La1": "2 C at 2.75 Å (96° apart), 2 Co at 3.13 Å, 6 Ge at 3.13 to 3.59 Å, 3 Fe (1 at 3.42 and 2 at 3.43 Å) and 2 La at 3.67 and 3.79 Å [1 more Co at 3.58 Å]", "La2": "2 C at 2.75 Å (96° apart), 6 Ge at 3.11 to 3.61 Å, 2 Fe at 3.13 Å, 3 Co (2 at 3.41 and 1 at 3.45 Å) and 2 La at 3.67 and 3.79 Å [1 more Fe at 3.59 Å]", "Fe": "1 C at 1.79 Å, 3 Ge at 2.40 Å, 2 Co at 3.10 Å and 5 La (2 at 3.13, 1 at 3.42 and 2 at 3.43 Å)", "Co": "1 C at 1.79 Å, 3 Ge (2 at 2.39 and 1 at 2.42 Å), 2 Fe at 3.10 Å and 5 La (2 at 3.13, 2 at 3.41 and 1 at 3.45 Å)", "Ge1": "2 Co at 2.39 Å, 1 Fe at 2.40 Å and 5 La (1 at 3.11, 2 at 3.26 and 2 at 3.30 Å) [1 more La at 3.59 Å]", "Ge2": "2 Fe at 2.40 Å, 1 Co at 2.42 Å and 5 La (1 at 3.13, 2 at 3.24 and 2 at 3.30 Å) [1 more La at 3.61 Å]", "C": "1 Co at 1.79 Å, 1 Fe at 1.79 Å (Co–C–Fe 180°) and 4 La at 2.75 Å [CCoFeLa₄ octahedron, angles 84 to 96°]"}, "shortest_distances_of_other_pairs_Å": {"Ge–Ge": 3.44}, "lowest_mixture_of_other_formulas": [{"formula": "LaGe", "space_group": "Cmcm", "share_of_atoms": 0.571, "formation_energy_eV_per_atom": -0.942, "structure_is_from": "the Materials Project"}, {"formula": "FeCo", "space_group": "Pm-3m", "share_of_atoms": 0.286, "formation_energy_eV_per_atom": -0.219, "structure_is_from": "the Materials Project"}, {"formula": "C", "share_of_atoms": 0.143}], "energy_above_that_mixture_meV_per_atom": 50}, "structure": {"cell": {"a": 11.26, "b": 4.095, "c": 7.203, "beta": 127.57}, "sites": [["La", "2a", 0, 0, 0], ["La", "2a", 0.1075, 0, 0.5939], ["Fe", "2a", 0.369, 0, 0.2217], ["Co", "2a", 0.7361, 0, 0.3734], ["Ge", "2a", 0.3672, 0, 0.5533], ["Ge", "2a", 0.7378, 0, 0.0388], ["C", "2a", 0.5525, 0, 0.2969]], "relaxed_in": "r²SCAN", "before_relaxation": {"source": "a calculated one from the Open Quantum Materials Database", "space_group": "Cm", "cell": {"a": 11.107, "b": 4.078, "c": 7.198, "beta": 127.95}, "sites": [["La", "2a", 0, 0, 0], ["La", "2a", 0.114, 0, 0.5956], ["Fe", "2a", 0.3725, 0, 0.2273], ["Co", "2a", 0.7427, 0, 0.3713], ["Ge", "2a", 0.3761, 0, 0.5607], ["Ge", "2a", 0.7384, 0, 0.0352], ["C", "2a", 0.5544, 0, 0.2953]]}}, "notes_on_the_results": {"notes": ["The formation energy is relative to double hcp La, ferromagnetic bcc Fe, ferromagnetic fcc Co (lower in r²SCAN than its usual form), diamond Ge and graphite.", "In its magnetic order, a distortion strains the crystal by up to 0.6% and shifts atoms by up to 0.04 Å, which is averaged out in the structure that is given."]}, "run_times": {"relaxation_and_ground_state": ["The learned potential PET-OMat, first guess at the structure, which DFT may not use (7 atoms): 7 s on 4 vCPUs (Intel Xeon).", "r²SCAN single point (7 atoms, 72 k-points, spin-polarised): 63 s on 4 vCPUs (AMD EPYC).", "r²SCAN single point, 7 runs (spin-polarised, light settings): from 45 s to 4.9 min (both of those: 14 atoms, 180 k-points) on 16 vCPUs (AMD EPYC), summing to 18 min.", "r²SCAN relaxation, 3 runs (spin-polarised, 6 steps): from 37 s (7 atoms, 360 k-points) to 96 s (28 atoms, 72 k-points) on 16 vCPUs (AMD EPYC), summing to 3.6 min.", "r²SCAN single point (7 atoms, 360 k-points, light settings): 30 s on 4 vCPUs (AMD EPYC).", "r²SCAN single point, 18 runs (spin-polarised): from 17 s (7 atoms, 360 k-points, light settings) to 2.3 min (14 atoms, 360 k-points) on 16 vCPUs (AMD EPYC), summing to 12 min.", "r²SCAN single point with band energies (14 atoms, 360 k-points, bands at 469 k-points, spin-polarised): 8.6 min on 16 vCPUs (AMD EPYC).", "Together these used 11 vCPU-hours."]}}